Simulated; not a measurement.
{"formula": "GeTe", "space_group": "Fm-3m", "property": "the electronic and static permittivities, Born charges and optical vibrations at Γ", "method": {"name": "the dielectric response, starting from the crystal as relaxed in r²SCAN0", "program": "our DFT code", "as_run": ["Our DFT code calculated the response to a field and the vibrations at Γ by perturbation theory in r²SCAN0, for the relaxed crystal."], "in_general": "Perturbation theory gives the electronic permittivity and, except in most magnets, the Born charges. Where it can't take the ground state's functional, another stands in. Harmonic vibrations give the ions' part. Against measurements, r²SCAN's electronic permittivity was typically 5% off (HSE06's 2%), at worst 31% high or 66% low, and the top frequency 3%. Across 120 crystals, r²SCAN's static permittivity was typically 4% off below 20, and 21% above. Our DFT code gives the electrons' response and force constants. A repeat uses VASP. Our own scripts take slopes where runs give only forces or Berry phases, impose symmetry and sum rules, find the modes, and apply Gonze and Lee's formulas.", "caveats": ["At room temperature the crystal is rhombohedral, so a measurement may be of that form and not of this one."]}, "notes": ["Our DFT code calculated the response to a field and the vibrations at Γ by perturbation theory in r²SCAN0, for the relaxed crystal."], "caution": "Some of these results are doubtful; see the notes after them.", "values": {"electronic_permittivity": null, "static_permittivity": null, "refractive_index": null, "birefringence": null, "lowest_optical_vibration_at_Γ_in_cm⁻¹": null, "highest_vibration_at_Γ_without_the_longitudinal_shift_in_cm⁻¹": null, "highest_vibration_at_Γ_with_the_longitudinal_shift_in_cm⁻¹": null}, "structure": {"cell": {"a": 5.95}, "sites": [["Ge", "4a", 0, 0, 0], ["Te", "4b", 0.5, 0.5, 0.5]], "relaxed_in": "r²SCAN0", "starting_structure": "a calculated one from the Materials Project"}, "notes_on_the_results": {"notes": ["This tool's values are printed only as calculated, and are too unsure to count as results. The response to a field didn't converge with the k-points of our usual mesh, nor with those of a finer one.", "Electronic permittivity ε∞, with the ions held: 50.53. Well below the gap and above the vibrations, the mean gives a refractive index of 7.108.", "Born charges in e, as means over directions: Ge +10.61, Te −10.61.", "The static permittivity is too unsure to count as a result. A vibration at Γ is imaginary, at 144i cm⁻¹, so in r²SCAN0 the crystal would distort, unless zero-point motion or heat holds it. The ions' response holds only at a minimum. Moving the atoms along the vibration at 144i cm⁻¹ would lower the space group to I4mm, R3m or Imm2, or further, depending on how its components are combined. From the electrons and the real vibrations alone, the static permittivity would be 50.5.", "Optical vibrations at Γ, without the longitudinal shift, in cm⁻¹: 144i* (×3). Those marked * are infrared-active. With the field that a long polar wave brings, the highest frequency in any direction is 156 cm⁻¹."], "on_the_method": {"caveats": ["This tool's values are printed only as calculated, and are too unsure to count as results.", "The static permittivity is too unsure to count as a result. A vibration at Γ is imaginary, at 144i cm⁻¹, so in r²SCAN0 the crystal would distort, unless zero-point motion or heat holds it."]}}, "run_times": {"this_calculation": ["Our DFT code, r²SCAN0 DFPT Γ-point phonons with their ground state (2 atoms, 9×9×9 k-mesh): 51 s on 32 vCPUs (Intel Xeon).", "Our DFT code, r²SCAN0 single point (2 atoms, 5×5×5 k-mesh): 6 s on 16 vCPUs (Intel Xeon).", "Our DFT code, r²SCAN0 DFPT permittivity and Born charges with their ground state, 2 runs (2 atoms): 12 s (5×5×5 k-mesh) and 33 s (8×8×8 k-mesh) on 16 vCPUs (AMD EPYC).", "Together these used 41 vCPU-minutes."]}}